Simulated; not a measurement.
{"formula": "SrDy2CuO5", "space_group": "Pnma", "property": "electric field gradients and quadrupole couplings", "method": {"name": "r²SCAN+U (U = 3 eV on Cu)", "program": "our DFT code", "known_error": "In our tests on 74 crystals, none a known magnet or with a U, 83 quadrupole couplings lay typically 10% from the measured ones, but small ones can be far off, and in four salts with nearly degenerate d orbitals Fe's Mössbauer splittings were mostly 1.6 to 3 times too large."}, "notes": ["The gradients are for atoms at rest. Vzz is the tensor's principal value of largest size. A coupling is the size of eQVzz/h, for the isotope's tabulated quadrupole moment Q (Stone, IAEA, INDC(NDS)-0833, 2021). A site's number counts its element's sites in the structure's order.", "The gradients are those of the magnetic state, whose order, uneven filling of the orbitals or slight distortion can give a site a gradient or an asymmetry that the structure's symmetry forbids. Where it makes a site's atoms differ, the largest is given. An NQR line leaves out the hyperfine field of that order, which would split it.", "Any hyperfine field from the 4f moments of Dy is left out.", "The remaining notes are on the crystal's structure and ground state.", "Dy is calculated as trivalent, with its 4f electrons held in the core, so their moment and levels are left out. Its PAW file is pslibrary's, regenerated with an added f projector that was set by agreement with VASP.", "In our tests on ten oxides and oxychlorides of divalent Cu, the gap in r²SCAN with a U missed measured ones by 0.4 eV on average, and was from 1.0 too narrow to 0.4 too wide.", "r²SCAN+U can choose the wrong magnetic order, or give one to a crystal that really has none."], "caution": "Some of these results are doubtful; see the notes after them.", "structure": {"cell": {"a": 11.999, "b": 5.602, "c": 7.083}, "sites": [["Sr", "4c", 0.0875, 0.25, 0.0817], ["Dy", "4c", 0.2123, 0.25, 0.6158], ["Dy", "4c", 0.4266, 0.25, 0.8952], ["Cu", "4c", 0.3379, 0.25, 0.2834], ["O", "4c", 0.4049, 0.25, 0.5736], ["O", "8d", 0.0665, 0.5082, 0.667], ["O", "8d", 0.2239, 0.0064, 0.3503]], "relaxed_in": "r²SCAN+U (U = 3 eV on Cu)", "starting_structure": "a measured one from the Crystallography Open Database"}, "values": {"sites": {"Sr": {"Vzz_1e21_V_per_m2": 7.67, "asymmetry": 0.61, "isotope": "87Sr", "quadrupole_coupling_size_MHz": 56.5, "highest_NQR_line_MHz": 9.13}, "Dy1": {"Vzz_1e21_V_per_m2": null}, "Dy2": {"Vzz_1e21_V_per_m2": null}, "Cu": {"Vzz_1e21_V_per_m2": -13.6, "asymmetry": 0.02, "Vzz_axis": "at 83° to its shortest bond (to O)", "isotope": "63Cu", "quadrupole_coupling_size_MHz": 72.1, "highest_NQR_line_MHz": 36.1}, "O1": {"Vzz_1e21_V_per_m2": -1.5, "asymmetry": 0.45, "isotope": "17O", "quadrupole_coupling_size_MHz": 0.928, "highest_NQR_line_MHz": 0.269}, "O2": {"Vzz_1e21_V_per_m2": 4.31, "asymmetry": 0.45, "isotope": "17O", "quadrupole_coupling_size_MHz": 2.66, "highest_NQR_line_MHz": 0.77}, "O3": {"Vzz_1e21_V_per_m2": 4.18, "asymmetry": 0.63, "isotope": "17O", "quadrupole_coupling_size_MHz": 2.58, "highest_NQR_line_MHz": 0.727}}}, "ground_state": {"method": "r²SCAN+U", "program": "our DFT code", "energy_above_hull_meV_per_atom": 23, "magnetic_order_without_4f_moments": "antiferromagnetic"}, "notes_on_the_results": {"notes": ["In 10²¹ V/m², Vzz comes out as −4.09 (asymmetry 0.34) at Dy1 and −4.75 (asymmetry 0.18) at Dy2. That isn't given as a value, since the 4f electrons are frozen as a round shell, which leaves out their own gradient.", "Among the atoms of Cu, Vzz lies along 2 different directions.", "By Löwdin's projections, Cu's d orbitals hold 9.30 electrons, and dxy + dx²−y² − (dxz + dyz)/2 − dz² is −0.57, with z along the axis of Vzz. These counts move charge from anions to cations, so they compare only between sites with like neighbours, and to about 0.03 electron. A positive imbalance makes Vzz more positive, but uneven p orbitals, which aren't counted, often outweigh it.", "The remaining notes are on the crystal's structure and ground state.", "The electrons with a U may settle in several states, and this is the lowest that a search found in this cell."]}, "run_times": {"this_property": ["Our DFT code, r²SCAN+U single point with electric field gradients (72 atoms, 48 k-points, spin-polarised): 2.4 min on 16 vCPUs (AMD EPYC).", "Our DFT code, r²SCAN+U single point (72 atoms, 48 k-points, spin-polarised): 3.0 min on 16 vCPUs (AMD EPYC).", "Together these used 87 vCPU-minutes."]}}